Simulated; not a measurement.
{"material": "SrZr₀.₂₅Ti₀.₇₅O₃/Na₀.₅Ag₀.₅NbO₃ on NdGaO₃(001)", "family": "junctions of perovskite oxides", "design": {"substrate": "NdGaO3", "face": "001", "first": "SrZr0.25Ti0.75O3", "second": "Na0.5Ag0.5NbO3"}, "junction": "SrZr₀.₂₅Ti₀.₇₅O₃/Na₀.₅Ag₀.₅NbO₃ on NdGaO₃(001)", "structure": "perovskite", "substrate": "NdGaO₃", "face": "(001)", "method": {"program": "dft", "version": "0.2.0 for most permittivities and relaxations of superlattices", "settings": "PAW at 520 eV. Each layer is relaxed in r²SCAN as a strained bulk crystal. Its band edges are those of a dielectric-dependent hybrid, which is PBE0 with its share of exact exchange set once to the inverse of the layer's electronic permittivity in r²SCAN. r²SCAN adds the shifts from a finer k-mesh and from spin–orbit coupling. The potentials at the atoms of an r²SCAN superlattice line up the two layers, whose middles are held while the interfaces relax, and the barriers are the mean of its two interfaces'."}, "check_against_measurements": {"summary": "The barrier for holes was compared with five measured junctions (Schafranek et al., 2011; Treske et al., 2015; Baniecki et al., 2017; Kim et al., 2019; Hoffmann et al., 2026), which are too few for a verdict. Two of the five are photoemission values that their authors think 0.3 and 0.4 eV too small, and two more junctions were left out since laboratories disagree. Its mean error was 0.58 eV in a value, more than the measured values' mean size of 0.34 eV, and 0.43 eV in a change between two junctions, which beats predicting no change (0.73 eV) only through one of the five. Two barriers calculated as 1.1 eV were measured as 0.16 and 0.30 eV, and one calculated as −0.54 eV as 0.15 eV. HSE06, which hadn't been chosen beforehand, did better on the same five, with 0.37 eV in a value and 0.16 eV in a change. The barrier for electrons did worse than predicting no change, with a mean error of 1.2 eV on six junctions, whose values were derived from valence offsets and gaps, or from tunnelling fits that their authors call underestimates (Kim et al., 2017 and 2019; Cho et al., 2021). Alloys and the gaps are unchecked.", "properties": {"barrier for holes": {"bar": "missed, with too few cases, an error in a change of 0.43 eV, against a bar of 0.35 and 0.73 for predicting no change, and an error in a value of 0.58 eV, against a bar of 0.17", "least_change_taken_as_resolved": "0.75 eV"}}, "failed": {"barrier for electrons": "an error in a change of 0.83 eV, against a bar of 0.13 and 0.27 for predicting no change"}}, "warnings": "An alloy is one small ordered cell, the interfaces are undoped, and the atoms don't vibrate. Whether a layer could be grown, or would relax its strain, separate or take another structure, is untested. Each bulk layer keeps a centre of inversion, so a ferroelectric is calculated unpolarised. The superlattice's free planes can polarise. In five junctions with a titanate, barring their moves in the plane changed the r²SCAN line-up by up to 0.05 eV. Relaxed in the DFT code's r²SCAN, eleven alloys' lattice constants lay from 0.1% below to 0.8% above the interpolated ones, so an alloy's strains can be out by that much. Two B cations in equal amounts are in rock-salt order, whose gap may be far from a random alloy's. The layers share an AO plane at one interface and a BO₂ plane at the other, and the barriers are the mean of the two. Those planes leave no charge even where the cations' valences differ, so any electron gas is left out.", "definitions": "The barrier for electrons is the second layer's conduction edge less the first's, and that for holes is the first's valence edge less the second's. Of the four methods, the last is the result, and the only one that the check against measurements speaks of. The substrate only sets the lattice in the plane. Strain is positive under tension, against a lattice that in an alloy is interpolated linearly between calculated ones.", "barriers_from_the_first_layer_into_the_second_eV": {"r²SCAN": {"electrons": -0.321, "holes": -0.649}, "HSE06": {"electrons": -0.506, "holes": -0.572}, "dielectric-dependent hybrid": {"electrons": -0.54, "holes": -0.807}, "that hybrid with spin–orbit coupling": {"electrons": -0.539, "holes": -0.896}}, "calculated_alignment": "straddling (type I)", "layers": [{"material": "SrZr₀.₂₅Ti₀.₇₅O₃", "is_an_ordered_model_of_an_alloy": true, "strains_along_the_cell_vectors_in_the_plane_percent": [-2.25, -2.25], "principal_strains_in_the_plane_percent": [-2.25, -2.25], "strain_along_the_growth_percent": 2.19, "mean_bonds_A": {"Zr–O": 2.062, "Ti–O": 1.955}, "mean_B_O_B_angles_degrees": {"in the plane": 162.5, "across the plane": 180.0}, "electronic_permittivity_r2scan": 5.22, "share_of_exact_exchange": 0.191, "orbitals_of_the_edges_r2scan": {"valence": {"O 2p": 0.994}, "conduction": {"Ti 3d": 0.999}}, "gap_eV": {"r²SCAN": 2.522, "HSE06": 3.629, "dielectric-dependent hybrid": 3.826, "that hybrid with spin–orbit coupling": 3.825}, "structure_before_relaxing_A": {"symbols": ["O", "O", "O", "O", "O", "O", "O", "O", "O", "O", "O", "O", "Zr", "Ti", "Ti", "Ti", "Sr", "Sr", "Sr", "Sr"], "cell": [[5.47, 0.0, 0.0], [0.0, 5.47, 0.0], [0.0, 0.0, 8.02288]], "positions": [[1.23075, 1.50425, -0.20057], [3.96575, 1.23075, 0.20057], [1.50425, 4.23925, -0.20057], [4.23925, 3.96575, 0.20057], [0.273502, 0.0, 2.00572], [2.461498, 2.735, 2.00572], [1.23075, 1.50425, 4.21201], [3.96575, 1.23075, 3.810869], [1.50425, 4.23925, 4.21201], [4.23925, 3.96575, 3.810869], [-0.273502, 0.0, 6.01716], [3.008502, 2.735, 6.01716], [0.0, 0.0, 0.0], [2.735, 2.735, 0.0], [0.0, 0.0, 4.01144], [2.735, 2.735, 4.01144], [2.735, 0.0, 2.00572], [0.0, 2.735, 2.00572], [2.735, 0.0, 6.01716], [0.0, 2.735, 6.01716]]}, "structure_after_relaxing_A": {"symbols": ["O", "O", "O", "O", "O", "O", "O", "O", "O", "O", "O", "O", "Zr", "Ti", "Ti", "Ti", "Sr", "Sr", "Sr", "Sr"], "cell": [[5.47, 0.0, 0.0], [0.0, 5.47, 0.0], [4.7e-05, 0.000134, 8.087689]], "positions": [[1.104069, 1.726391, 8.087703], [3.743734, 1.104016, -0.000159], [1.726313, 4.366117, 8.087849], [4.365978, 3.743742, -1.4e-05], [-8.8e-05, 0.000154, 2.08885], [2.735181, 2.734885, 2.045715], [1.480138, 1.255403, 4.043825], [4.214683, 1.480182, 4.044028], [1.255364, 3.989952, 4.043662], [3.98991, 4.214731, 4.043865], [5.470136, -2.1e-05, 5.998839], [2.734866, 2.735248, 6.041974], [-0.0, 0.0, 0.0], [2.735, 2.735, 0.0], [2.4e-05, 6.7e-05, 4.043845], [2.735024, 2.735067, 4.043845], [2.735063, -3.2e-05, 2.098463], [3.3e-05, 2.734953, 2.098446], [2.734984, 0.000166, 5.989226], [1.4e-05, 2.735181, 5.989243]]}}, {"material": "Na₀.₅Ag₀.₅NbO₃", "is_an_ordered_model_of_an_alloy": true, "strains_along_the_cell_vectors_in_the_plane_percent": [-0.96, -0.96], "principal_strains_in_the_plane_percent": [-0.96, -0.96], "strain_along_the_growth_percent": 0.89, "mean_bonds_A": {"Nb–O": 1.984}, "mean_B_O_B_angles_degrees": {"in the plane": 155.9, "across the plane": 161.7}, "electronic_permittivity_r2scan": 6.43, "share_of_exact_exchange": 0.156, "orbitals_of_the_edges_r2scan": {"valence": {"O 2p": 0.425, "Ag 4d": 0.572}, "conduction": {"Nb 4d": 0.999}}, "gap_eV": {"r²SCAN": 1.552, "HSE06": 2.551, "dielectric-dependent hybrid": 2.48, "that hybrid with spin–orbit coupling": 2.391}, "structure_before_relaxing_A": {"symbols": ["O", "O", "O", "O", "O", "O", "O", "O", "O", "O", "O", "O", "Nb", "Nb", "Nb", "Nb", "Na", "Ag", "Na", "Ag"], "cell": [[5.47, 0.0, 0.0], [0.0, 5.47, 0.0], [0.0, 0.0, 7.856322]], "positions": [[1.23075, 1.50425, -0.196401], [3.96575, 1.23075, 0.196401], [1.50425, 4.23925, -0.196401], [4.23925, 3.96575, 0.196401], [0.27351, 0.0, 1.96408], [2.46149, 2.735, 1.96408], [1.23075, 1.50425, 4.124561], [3.96575, 1.23075, 3.73176], [1.50425, 4.23925, 4.124561], [4.23925, 3.96575, 3.73176], [-0.27351, 0.0, 5.892241], [3.00851, 2.735, 5.892241], [0.0, 0.0, 0.0], [2.735, 2.735, 0.0], [0.0, 0.0, 3.928161], [2.735, 2.735, 3.928161], [2.735, 0.0, 1.96408], [0.0, 2.735, 1.96408], [2.735, 0.0, 5.892241], [0.0, 2.735, 5.892241]]}, "structure_after_relaxing_A": {"symbols": ["O", "O", "O", "O", "O", "O", "O", "O", "O", "O", "O", "O", "Nb", "Nb", "Nb", "Nb", "Na", "Ag", "Na", "Ag"], "cell": [[5.47, 0.0, 0.0], [0.0, 5.47, 0.0], [0.0, 0.0, 7.880587]], "positions": [[1.151835, 1.583109, 7.551856], [3.834414, 1.099477, 0.003944], [1.635586, 4.370523, 7.876643], [4.318165, 3.886891, 0.32873], [0.192841, 0.252821, 1.970147], [2.477863, 2.549161, 1.970147], [1.151835, 1.583109, 4.269024], [3.834414, 1.099477, 3.93635], [1.635586, 4.370523, 3.944237], [4.318165, 3.886891, 3.611563], [5.277159, -0.252821, 5.91044], [2.992137, 2.920839, 5.91044], [0.0, -0.0, -0.0], [2.735, 2.735, -0.0], [0.0, -0.0, 3.940293], [2.735, 2.735, 3.940293], [2.759055, -0.026521, 1.970147], [0.045654, 2.687191, 1.970147], [2.710945, 0.026521, 5.91044], [-0.045654, 2.782809, 5.91044]]}}], "superlattice": {"thicknesses_A": {"Na₀.₅Ag₀.₅NbO₃": 21.7, "SrZr₀.₂₅Ti₀.₇₅O₃": 26.3}, "atoms_held": [1, 3, 6, 8, 11, 14, 17, 20, 23, 26, 29, 31, 34, 36, 39, 42, 45, 48, 51, 53, 56, 59, 63, 66, 70, 73, 76, 79, 82, 85, 89, 92, 95, 98, 102, 105, 108, 111, 115, 118], "structure_before_relaxing_A": {"symbols": ["O", "O", "O", "O", "O", "O", "O", "O", "O", "O", "O", "O", "O", "O", "O", "O", "O", "O", "O", "O", "O", "O", "O", "O", "O", "O", "O", "O", "O", "O", "O", "O", "O", "Nb", "Nb", "Nb", "Nb", "Nb", "Nb", "Nb", "Nb", "Nb", "Nb", "Nb", "Na", "Na", "Na", "Ag", "Ag", "Ag", "Na", "Na", "Ag", "Ag", "Ag", "O", "O", "O", "O", "O", "O", "O", "O", "O", "O", "O", "O", "O", "O", "O", "O", "O", "O", "O", "O", "O", "O", "O", "O", "O", "O", "O", "O", "O", "O", "O", "O", "O", "O", "O", "O", "O", "O", "O", "Zr", "Zr", "Zr", "Ti", "Ti", "Ti", "Ti", "Ti", "Ti", "Ti", "Ti", "Ti", "Ti", "Sr", "Sr", "Sr", "Sr", "Sr", "Sr", "Sr", "Sr", "Sr", "Sr", "Sr", "Sr", "Sr"], "cell": [[5.47, 0.0, 0.0], [0.0, 5.47, 0.0], [0.000153, 0.000436, 47.956604]], "positions": [[1.151988, 1.583544, 47.627873], [1.151835, 1.583109, 7.551856], [1.151835, 1.583109, 15.432443], [3.834414, 1.099477, 7.884531], [3.834414, 1.099477, 15.765118], [1.635739, 4.370958, 47.95266], [1.635586, 4.370523, 7.876643], [1.635586, 4.370523, 15.75723], [4.318165, 3.886891, 8.209317], [4.318165, 3.886891, 16.089904], [0.192841, 0.252821, 1.970147], [0.192841, 0.252821, 9.850734], [0.192841, 0.252821, 17.731321], [2.477863, 2.549161, 1.970147], [2.477863, 2.549161, 9.850734], [2.477863, 2.549161, 17.731321], [1.151835, 1.583109, 4.269024], [1.151835, 1.583109, 12.149611], [1.151835, 1.583109, 20.030198], [3.834414, 1.099477, 3.93635], [3.834414, 1.099477, 11.816937], [3.834414, 1.099477, 19.697524], [1.635586, 4.370523, 3.944237], [1.635586, 4.370523, 11.824824], [1.635586, 4.370523, 19.705411], [4.318165, 3.886891, 3.611563], [4.318165, 3.886891, 11.49215], [4.318165, 3.886891, 19.372737], [5.277159, 5.217179, 5.91044], [5.277159, 5.217179, 13.791027], [2.992137, 2.920839, 5.91044], [2.992137, 2.920839, 13.791027], [2.992137, 2.920839, 21.671614], [0.0, 0.0, 0.0], [5.47, 5.47, 7.880587], [5.47, 5.47, 15.761174], [2.735, 2.735, 7.880587], [2.735, 2.735, 15.761174], [5.47, 5.47, 3.940293], [5.47, 5.47, 11.82088], [5.47, 5.47, 19.701467], [2.735, 2.735, 3.940293], [2.735, 2.735, 11.82088], [2.735, 2.735, 19.701467], [2.759055, 5.443479, 1.970147], [2.759055, 5.443479, 9.850734], [2.759055, 5.443479, 17.731321], [0.045654, 2.687191, 1.970147], [0.045654, 2.687191, 9.850734], [0.045654, 2.687191, 17.731321], [2.710945, 0.026521, 5.91044], [2.710945, 0.026521, 13.791027], [5.424346, 2.782809, 5.91044], [5.424346, 2.782809, 13.791027], [5.424346, 2.782809, 21.671614], [1.104034, 1.726291, 23.69355], [1.104081, 1.726425, 31.781239], [1.104128, 1.726559, 39.868928], [3.743746, 1.10405, 23.693377], [3.743793, 1.104184, 31.781066], [3.74384, 1.104318, 39.868755], [3.743887, 1.104452, 47.956444], [1.726278, 4.366017, 23.693696], [1.726325, 4.366151, 31.781385], [1.726372, 4.366285, 39.869074], [4.36599, 3.743776, 23.693522], [4.366037, 3.74391, 31.781211], [4.366084, 3.744044, 39.8689], [4.366131, 3.744178, 47.956589], [5.469924, 5.470188, 25.782386], [5.469971, 0.000322, 33.870075], [5.470018, 0.000456, 41.957764], [2.735193, 2.734919, 25.739251], [2.73524, 2.735053, 33.82694], [2.735287, 2.735187, 41.914629], [1.48015, 1.255437, 27.737361], [1.480197, 1.255571, 35.82505], [1.480244, 1.255705, 43.912739], [4.214695, 1.480216, 27.737564], [4.214742, 1.48035, 35.825253], [4.214789, 1.480484, 43.912942], [1.255376, 3.989986, 27.737198], [1.255423, 3.99012, 35.824887], [1.25547, 3.990254, 43.912576], [3.989922, 4.214765, 27.737401], [3.989969, 4.214899, 35.82509], [3.990016, 4.215033, 43.912779], [0.000101, 5.469879, 21.604686], [0.000148, 5.470013, 29.692375], [0.000195, 5.470147, 37.780064], [0.000242, 5.470281, 45.867753], [2.734878, 2.735282, 29.73551], [2.734925, 2.735416, 37.823199], [2.734972, 2.73555, 45.910888], [5.470012, 5.470034, 23.693536], [5.470059, 5.470168, 31.781225], [5.470106, 5.470302, 39.868914], [2.735012, 2.735034, 23.693536], [2.735059, 2.735168, 31.781225], [2.735106, 2.735302, 39.868914], [2.735, 2.735, -0.0], [5.470036, 5.470101, 27.737381], [5.470083, 5.470235, 35.82507], [5.47013, 5.470369, 43.912759], [2.735036, 2.735101, 27.737381], [2.735083, 2.735235, 35.82507], [2.73513, 2.735369, 43.912759], [2.735075, 5.470002, 25.791999], [2.735122, 5.470136, 33.879688], [2.735169, 5.47027, 41.967377], [5.470045, 2.734987, 25.791982], [5.470092, 2.735121, 33.879671], [0.000139, 2.735255, 41.96736], [2.734949, 5.470066, 21.595073], [2.734996, 5.4702, 29.682762], [2.735043, 5.470334, 37.770451], [2.73509, 0.000468, 45.85814], [5.470026, 2.735215, 29.682779], [5.470073, 2.735349, 37.770468], [5.47012, 2.735483, 45.858157]]}, "structure_after_relaxing_A": {"symbols": ["O", "O", "O", "O", "O", "O", "O", "O", "O", "O", "O", "O", "O", "O", "O", "O", "O", "O", "O", "O", "O", "O", "O", "O", "O", "O", "O", "O", "O", "O", "O", "O", "O", "Nb", "Nb", "Nb", "Nb", "Nb", "Nb", "Nb", "Nb", "Nb", "Nb", "Nb", "Na", "Na", "Na", "Ag", "Ag", "Ag", "Na", "Na", "Ag", "Ag", "Ag", "O", "O", "O", "O", "O", "O", "O", "O", "O", "O", "O", "O", "O", "O", "O", "O", "O", "O", "O", "O", "O", "O", "O", "O", "O", "O", "O", "O", "O", "O", "O", "O", "O", "O", "O", "O", "O", "O", "O", "Zr", "Zr", "Zr", "Ti", "Ti", "Ti", "Ti", "Ti", "Ti", "Ti", "Ti", "Ti", "Ti", "Sr", "Sr", "Sr", "Sr", "Sr", "Sr", "Sr", "Sr", "Sr", "Sr", "Sr", "Sr", "Sr"], "cell": [[5.47, 0.0, 0.0], [0.0, 5.47, 0.0], [0.000153, 0.000436, 47.956604]], "positions": [[1.235405, 1.494867, 47.676538], [1.151835, 1.583109, 7.551856], [1.153077, 1.58192, 15.416939], [3.834414, 1.099477, 7.884531], [3.807807, 1.076029, 15.761937], [1.58223, 4.256969, 47.832949], [1.635586, 4.370523, 7.876643], [1.626773, 4.367175, 15.747225], [4.318165, 3.886891, 8.209317], [4.342961, 3.879789, 16.091723], [0.179167, 0.164012, 1.955925], [0.192841, 0.252821, 9.850734], [0.218777, 0.268991, 17.706272], [2.541769, 2.601418, 1.927359], [2.477863, 2.549161, 9.850734], [2.479935, 2.549981, 17.717108], [1.139163, 1.577703, 4.197915], [1.151835, 1.583109, 12.149611], [1.154272, 1.598122, 20.042638], [3.805151, 1.049293, 3.896475], [3.834414, 1.099477, 11.816937], [3.827111, 1.100571, 19.659433], [1.658996, 4.372798, 3.93962], [1.635586, 4.370523, 11.824824], [1.682131, 4.434155, 19.669484], [4.388222, 3.826911, 3.615932], [4.318165, 3.886891, 11.49215], [4.343074, 3.874423, 19.364252], [5.281918, 5.212129, 5.903516], [5.277159, 5.217179, 13.791027], [2.984519, 2.879859, 5.899547], [2.992137, 2.920839, 13.791027], [2.965671, 2.899409, 21.647362], [-0.019455, 0.032509, 0.045535], [5.47, 5.47, 7.880587], [5.447748, 5.591332, 15.711124], [2.735, 2.735, 7.880587], [2.763887, 2.848175, 15.801287], [5.433226, 5.576173, 3.982617], [5.47, 5.47, 11.82088], [5.371915, 5.461483, 19.614946], [2.768628, 2.855047, 3.867099], [2.735, 2.735, 11.82088], [2.640642, 2.785026, 19.759166], [2.682852, 5.564163, 1.916399], [2.759055, 5.443479, 9.850734], [2.682297, 5.540033, 17.687508], [0.081598, 2.746765, 1.855074], [0.045654, 2.687191, 9.850734], [0.069972, 2.706985, 17.722749], [2.685896, 0.090102, 5.91073], [2.710945, 0.026521, 13.791027], [5.439349, 2.78627, 5.896955], [5.424346, 2.782809, 13.791027], [5.396727, 2.758607, 21.841328], [1.159409, 1.677196, 23.542098], [1.104081, 1.726425, 31.781239], [1.096685, 1.733983, 39.855946], [3.760335, 1.151043, 23.790071], [3.743793, 1.104184, 31.781066], [3.741646, 1.106979, 39.877445], [3.90385, 1.141054, 47.886758], [1.679378, 4.351057, 23.78248], [1.726325, 4.366151, 31.781385], [1.72623, 4.370186, 39.871656], [4.26701, 3.840896, 24.01819], [4.366037, 3.74391, 31.781211], [4.359877, 3.749566, 39.894348], [4.313085, 3.863627, 48.002945], [5.558622, 5.575859, 25.812381], [5.469971, 0.000322, 33.870075], [5.506477, 0.026541, 41.974558], [2.603461, 2.643053, 25.774353], [2.73524, 2.735053, 33.82694], [2.69797, 2.71145, 41.925321], [1.461818, 1.273787, 27.853121], [1.480197, 1.255571, 35.82505], [1.453862, 1.277973, 43.999492], [4.184984, 1.458214, 27.755944], [4.214742, 1.48035, 35.825253], [4.198002, 1.469153, 43.91959], [1.279334, 4.008126, 27.763907], [1.255423, 3.99012, 35.824887], [1.263425, 4.006945, 43.944481], [4.016256, 4.176202, 27.678165], [3.989969, 4.214899, 35.82509], [3.994519, 4.209652, 43.856078], [-0.158764, 5.243783, 21.604507], [-0.039579, 5.442396, 29.701397], [0.000195, 5.470147, 37.780064], [-0.086469, 5.39108, 45.9118], [2.759953, 2.763217, 29.749086], [2.734925, 2.735416, 37.823199], [2.831505, 2.788722, 45.9114], [5.440746, 5.470074, 23.679414], [5.470059, 5.470168, 31.781225], [5.470141, 5.472762, 39.882354], [2.726898, 2.76007, 23.855907], [2.735059, 2.735168, 31.781225], [2.727653, 2.733968, 39.87552], [2.710219, 2.772538, -0.018021], [5.479987, 5.459577, 27.732049], [5.470083, 5.470235, 35.82507], [5.459856, 5.475004, 43.947469], [2.729164, 2.710123, 27.801656], [2.735083, 2.735235, 35.82507], [2.737191, 2.749611, 43.922708], [2.744296, 5.450593, 25.822316], [2.735122, 5.470136, 33.879688], [2.728155, 5.479019, 41.981522], [5.479149, 2.715311, 25.835244], [5.470092, 2.735121, 33.879671], [-0.001028, 2.738893, 41.983824], [2.635805, 5.581212, 21.764426], [2.745464, 5.452811, 29.694962], [2.735043, 5.470334, 37.770451], [2.718522, 0.021216, 45.881062], [5.467215, 2.729646, 29.693852], [5.470073, 2.735349, 37.770468], [5.458519, 2.754852, 45.873787]]}}, "run_times": ["r²SCAN relaxation of a strained layer in the DFT code, 4 runs (20 atoms): 27 to 58 s each on 16 vCPUs (AMD EPYC, Intel Xeon).", "r²SCAN bands and permittivity of a strained layer in the DFT code, 2 runs (20 atoms): 90 to 245 s each on 16 vCPUs (AMD EPYC, Intel Xeon).", "r²SCAN, HSE06, dielectric-dependent hybrid and spin–orbit levels of a strained layer in the DFT code, 2 runs (20 atoms): 114 to 190 s each on 16 vCPUs (AMD EPYC, Intel Xeon).", "r²SCAN relaxation of the superlattice (120 atoms): 815 s on 16 vCPUs (Intel Xeon)."]}